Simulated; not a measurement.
{"formula": "Na3Sr3GaAs4", "space_group": "P6_3mc", "property": "dielectric response", "method": {"name": "r²SCAN perturbation theory for the field, and r²SCAN+rVV10 finite displacements for the vibrations, at 0 K", "program": "dft", "known_error": "In our tests against measurements, in r²SCAN, electronic permittivities of main-group and closed-shell compounds were typically 4% too high (65 crystals), and static ones under 20 were 4% off (85, mostly measured at room temperature)."}, "notes": ["In our tests on crystals that have gaps under 1.5 eV and no Pb or Bi, the electronic permittivity was up to 40% off.", "The indices and the reflectance, at normal incidence, hold well below the gap and above the vibrations, and the polarisability is by Clausius and Mossotti's relation. A single permittivity is a mean over directions, and the single index and the reflectance follow from the mean electronic permittivity. The principal indices are listed lowest first, and the birefringence is their spread.", "Tensors have x along a and y in the plane of a and b, and a Born tensor is that of the atom at its site's listed position, with a row for each direction of the field. An element's sites are numbered in the structure's order.", "The listed frequencies are harmonic, at Γ and transverse, with each degenerate set given once. Stability away from Γ wasn't calculated.", "The static permittivity is for a cell that keeps its shape, so it leaves out any part from a piezoelectric strain."], "caution": "Some of these results are doubtful; see the notes after them.", "values": {"static_permittivity": 14.3, "electronic_permittivity": 7.32, "ionic_permittivity": 6.99, "refractive_index": 2.71, "principal_refractive_indices": [2.657, 2.657, 2.801], "birefringence": 0.144, "reflectance_below_the_gap": 0.212, "electronic_polarisability_Å3_per_formula_unit": 48.2, "static_permittivity_tensor": [[13.5, 0, 0], [0, 13.5, 0], [0, 0, 16.0]], "electronic_permittivity_tensor": [[7.06, 0, 0], [0, 7.06, 0], [0, 0, 7.85]], "born_charges_e": [{"site": "Na", "mean": 1.11, "tensor": [[1.06, 0.24, -0.09], [0.24, 1.34, 0.05], [-0.23, 0.13, 0.93]]}, {"site": "Sr", "mean": 2.13, "tensor": [[2.41, -0.82, -0.54], [-0.82, 1.46, 0.31], [-0.14, 0.08, 2.53]]}, {"site": "Ga", "mean": 1.66, "tensor": [[1.56, 0, 0], [0, 1.56, 0], [0, 0, 1.85]]}, {"site": "As1", "mean": -3.11, "tensor": [[-2.6, 0, 0], [0, -2.6, 0], [0, 0, -4.14]]}, {"site": "As2", "mean": -2.75, "tensor": [[-2.77, -0.02, -0.33], [-0.02, -2.79, 0.19], [-0.21, 0.12, -2.7]]}], "infrared_active_frequencies_cm-1": [74, 93, 97, 105, 111, 120, 120, 123, 132, 134, 143, 150, 154, 182, 197, 218, 233], "permittivity_that_each_adds": [0.13, 0.01, 0.66, 1.3, 0.17, 0.67, 0.05, 0.51, 0.01, 0.72, 0.0, 0.91, 0.99, 0.06, 0.14, 0.45, 0.2], "other_optical_frequencies_cm-1": [66, 76, 82, 82, 84, 90, 95, 101, 105, 112, 112, 114, 116, 118, 147, 149, 160, 167, 169, 184, 204, 208, 209, 213, 223], "highest_polar_longitudinal_frequency_cm-1": 246}, "structure": {"cell": {"a": 9.558, "c": 7.522}, "sites": [["Na", "6c", 0.1354, 0.8646, 0], ["Sr", "6c", 0.4782, 0.5218, 0.3306], ["Ga", "2b", "1/3", "2/3", 0.7042], ["As", "2b", "1/3", "2/3", 0.0473], ["As", "6c", 0.1887, 0.8113, 0.6098]], "relaxed_in": "r²SCAN+rVV10", "starting_structure": "a measured one from the Crystallography Open Database"}, "ground_state": {"method": "r²SCAN+rVV10", "program": "dft", "energy_above_hull_meV_per_atom": 0, "magnetic_order": "none"}, "notes_on_the_results": {"notes": ["The least direct gap is only 0.75 eV in r²SCAN+rVV10, whose gaps are usually too narrow, so the electronic permittivity and the figures that grow with it may be too large. In our tests r²SCAN's ε∞ was 7% above measurement in GaAs, but 29% in Cu₂O, whose band edge has d states.", "Of the 6.99 that the ions add to the mean permittivity, 1.30 comes from the vibration at 105 cm⁻¹ (kinetic energy 65% As, 19% Sr and 11% Na), 0.99 from that at 154 cm⁻¹ (59% As, 23% Na and 14% Sr) and 0.91 from that at 150 cm⁻¹ (67% Na and 27% As). The lowest vibration that adds 0.1 or more is at 74 cm⁻¹ (61% Na and 30% Sr), and adds 0.13. The polar vibrations' mean frequency, weighted by what each adds and taken over inverse squares, is 124 cm⁻¹.", "The lowest optical vibration's kinetic energy is 68% Sr and 26% As, and the highest one's 55% Ga and 35% As.", "The remaining notes are on the crystal's structure and ground state.", "At its size, the gap in r²SCAN+rVV10 is typically 20 to 40% too narrow, by our tests, and can be under half the real one."]}, "run_times": {"this_property": ["r²SCAN+rVV10 finite-difference Γ-point phonons with their ground state (22 atoms, 80 k-points): 5.6 min on 16 vCPUs (Intel Xeon).", "r²SCAN DFPT permittivity and Born charges with their ground state (22 atoms, 80 k-points, further k-points of its own for the field's response): 1.8 min on 16 vCPUs (AMD EPYC).", "Together these used 2.0 vCPU-hours."]}}